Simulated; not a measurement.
{"formula": "Ca3InP3", "space_group": "Pnma", "property": "point defect", "of": {"defect": "In on P's site", "site": ["P", "4c", 0.0511, 0.25, 0.367]}, "method": {"name": "DD-RSH-CAM supercell at one k-point, with the atoms held where r²SCAN left them after a search in PBEsol, and corrected for its size", "program": "VASP 6.6.1, with our DFT code for the band gap and the permittivities, and pydefect 0.10.1 for the correction"}, "notes": ["The remaining notes are on the crystal's structure and ground state.", "The gap in r²SCAN is typically 20 to 30% too narrow, by our tests."], "caution": "Some of these results are doubtful; see the notes after them.", "values": {"host_band_gap_eV": 1.82, "stable_charges": [4, 3, 1, 0, -1, -2], "further_charges_may_be_stable": true, "transition_levels": [{"charges": "+4/+3", "above_valence_band_eV": 0.07, "below_conduction_band_eV": 1.75}, {"charges": "+3/+1", "above_valence_band_eV": 0.14, "below_conduction_band_eV": 1.68}, {"charges": "+1/0", "above_valence_band_eV": 0.47, "below_conduction_band_eV": 1.35}, {"charges": "0/-1", "above_valence_band_eV": 0.76, "below_conduction_band_eV": 1.06}, {"charges": "-1/-2", "above_valence_band_eV": 1.55, "below_conduction_band_eV": 0.27}]}, "structure": {"cell": {"a": 12.064, "b": 4.145, "c": 13.512}, "sites": [["Ca", "4c", 0.0665, 0.25, 0.1016], ["Ca", "4c", 0.2698, 0.25, 0.2896], ["Ca", "4c", 0.3471, 0.25, 0.0053], ["In", "4c", 0.0508, 0.25, 0.7], ["P", "4c", 0.0511, 0.25, 0.367], ["P", "4c", 0.1028, 0.25, 0.8865], ["P", "4c", 0.2526, 0.25, 0.6287]], "relaxed_in": "r²SCAN", "starting_structure": "a calculated one from the Materials Project"}, "ground_state": {"method": "r²SCAN", "program": "our DFT code", "energy_above_hull_meV_per_atom": 0, "magnetic_order": "none"}, "notes_on_the_results": {"notes": ["Charges from +4 to −2 were calculated, in a supercell of 84 atoms whose images lie 12.1 Å apart. There, at one mean-value k-point, away from Γ, VASP relaxed 29 defect structures with PBEsol, and then, with r²SCAN, the best at each charge that the defect held. A relaxation stops, often at its first step in the second functional, once it is predicted to gain under 4 meV more in the first or 8 meV in the second, and that gain is counted. One that runs out of steps may have up to 50 meV left. The size correction (after Kumagai and Oba) uses a static permittivity of 16 to 22 by axis. Of three sites it is on the one that is lowest at a charge of −2, by 0.23 and 1.05 eV in PBEsol. Its other charges were started only there, and on another site its levels may differ.", "VASP then ran DD-RSH-CAM on eight of the defect's structures and on the perfect cell, with the atoms held. Those are the states that were stable in r²SCAN or might become so, and the hybrid hasn't tested any other charge. The valence-band top is the perfect cell's highest level, moved by r²SCAN's step from its k-point to the true top, and the gap of 1.8 eV is DD-RSH-CAM's by our DFT code. DD-RSH-CAM's share of exact exchange falls from 100% at short range to 12% at long range, which is the inverse of the crystal's electronic permittivity, and is half way between at 0.4 Å.", "As the Fermi level rises through the gap, the defect's charge goes from +4 to +3, then +1, then 0, then −1, then −2. (+4/+3) lies 0.07 eV above the valence-band top and 1.75 eV below the conduction-band bottom. (+3/+1) lies 0.14 eV above the valence-band top and 1.68 eV below the conduction-band bottom. It takes more than one electron at once, but there the charge +2 lies 0.08 eV higher, so near that a negative U isn't shown. (+1/0) lies 0.47 eV above the valence-band top and 1.35 eV below the conduction-band bottom. (0/−1) lies 0.76 eV above the valence-band top and 1.06 eV below the conduction-band bottom. (−1/−2) lies 1.55 eV above the valence-band top and 0.27 eV below the conduction-band bottom.", "Counting from the valence-band top, the study from r²SCAN's energies, in HSE06's gap of 1.7 eV, has (+2/+1) at 0.06 eV; (+1/0) at 0.35 eV; (0/−1) at 0.66 eV; (−1/−2) at 1.46 eV. That puts (+2/+1) 1.62 eV, (+1/0) 1.32 eV, (0/−1) 1.01 eV and (−1/−2) 0.22 eV below HSE06's conduction-band bottom.", "At a charge of −2, it has 2 In at 2.68 Å and 5 Ca at 2.92 to 3.54 Å, where P had 2 In at 2.57 Å and 5 Ca at 2.84 to 3.59 Å. At a charge of −1, with one unpaired electron and 52% of the atoms' spin on one In, it has 2 In at 2.72 Å and 5 Ca at 2.94 to 3.60 Å, where P had 2 In at 2.57 Å and 5 Ca at 2.84 to 3.59 Å. At a charge of 0, with two unpaired electrons and 46% of the atoms' spin on one In, it has 2 In at 2.72 Å and 4 Ca at 3.01 to 3.21 Å, where P had 2 In at 2.57 Å and 4 Ca at 2.84 to 3.05 Å. At a charge of +1, with one unpaired electron and 39% of the atoms' spin on one In, it has 2 In at 2.75 Å and 4 Ca at 3.03 to 3.31 Å, where P had 2 In at 2.57 Å and 4 Ca at 2.84 to 3.05 Å. At a charge of +3, with one unpaired electron and 42% of the atoms' spin on three In, it has 3 P at 2.91 to 3.28 Å, 4 Ca at 3.00 to 3.37 Å and 3 In at 3.09 to 3.33 Å, where P had 2 In at 2.57 Å and 4 Ca at 2.84 to 3.05 Å, and lies 1.2 Å off the site.", "That near the valence-band top, and at so high a charge, (+4/+3) and (+3/+1) may not lie in the gap at all, given the error of the correction for the cell's size. That near the conduction-band bottom, and at so high a charge, (−1/−2) may not lie in the gap at all, given the error of the correction for the cell's size.", "No charge more positive than +4 was calculated, though it may reach one, so a level may be missing. Each charge's spin was chosen at a k-point that splits degenerate levels, and in PBEsol unless another came close there, so a higher one may be the true one. Only the nearest neighbours are listed, so longer bonds may be left out.", "In r²SCAN another spin lay about as low at a charge of +2, +1 and 0. The hybrid wasn't run with that spin, so such a charge may be more stable than it seems here."], "on_the_method": {"known_error": "This sort of defect wasn't checked systematically, but donors' levels deeper than 0.1 eV were 0.4 eV from measured ones on average, and anion vacancies' 0.2 eV."}}, "run_times": {"this_property": ["Our DFT code, r²SCAN DFPT permittivity and Born charges with their ground state (28 atoms, 40 k-points, 176-point k-mesh for the density and further k-points of its own for the field's response): 4.3 min on 16 vCPUs (AMD EPYC).", "Our DFT code, RPA@r²SCAN dielectric matrix at one q-point with its ground state (28 atoms, 2 k-points, 2,819 empty bands, 100 eV screening cutoff): 7.5 min on 16 vCPUs (Intel Xeon).", "Our DFT code, DD-RSH-CAM single point (28 atoms, 12 k-points): 3.7 min on 32 vCPUs (Intel Xeon).", "Our DFT code, DD-RSH-CAM's screened stand-in single point with band energies (28 atoms, 12 k-points, bands at 1 k-point): 3.7 min on 32 vCPUs (Intel Xeon).", "Our DFT code, r²SCAN single point (28 atoms, 20 k-points): 23 s on 4 vCPUs (Intel Xeon 6975P-C).", "Our DFT code, HSE06 single point with band energies (28 atoms, 12 k-points, bands at 1 k-point): 2.0 min on 32 vCPUs (Intel Xeon).", "Our DFT code, r²SCAN single point with band energies (28 atoms, 32 k-points, bands at 4 k-points): 13 s on 16 vCPUs (Intel Xeon).", "Our DFT code, r²SCAN DFPT Γ-point phonons, permittivity and Born charges with their ground state (28 atoms, 40 k-points, 176-point k-mesh for the density and further k-points of its own for the field's response): 7.5 min on 16 vCPUs (AMD EPYC).", "pydefect, finite-size charge corrections, 45 runs: 2 to 5 s each on 4 vCPUs (AMD EPYC), summing to 1.9 min.", "Its runs, timed or not, include those on the perfect crystal, and the semilocal search for the defect's structures."]}}